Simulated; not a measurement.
{"formula": "WMoO6", "space_group": "Amm2", "property": "shifts of the vibrations at Γ with pressure", "method": {"name": "harmonic modes at Γ, from force constants by perturbation theory in r²SCAN, in cells with 2% less and more volume, with the shape and atoms relaxed", "program": "The DFT code, with our own scripts for the modes and their slopes", "known_error": "In our tests on 14 insulators without moments, half of 62 measured slopes, all under 10 cm⁻¹ per GPa, were met within 0.4, and nine in ten within 1.1."}, "notes": ["A Grüneisen parameter is −d ln ν/d ln V, and a slope is that times the frequency over the bulk modulus, both at zero pressure and 0 K.", "In our tests, two codes' Grüneisen parameters differed by up to 0.15 for lines above 170 cm⁻¹, and mostly by up to 0.4 for those from 90 to 150, and none under 90 was compared. For a line near 90 cm⁻¹ that pressure softens fast, they were −5.9 and −4.4.", "Polar modes are taken at their transverse frequencies.", "Wavevectors q are in the reciprocal axes of the conventional cell.", "The values leave out spin–orbit coupling.", "The remaining notes are on the crystal's structure and ground state.", "The gap in r²SCAN is typically 20 to 30% too narrow, by our tests."], "caution": "Some of these results are doubtful; see the notes after them.", "structure": {"cell": {"a": 7.364, "b": 5.512, "c": 5.559}, "sites": [["W", "2a", 0, 0, 0], ["Mo", "2b", 0.5, 0, 0.1482], ["O", "4c", 0.2509, 0, 0.0693], ["O", "4d", 0, 0.2455, 0.7965], ["O", "4e", 0.5, 0.2443, 0.3425]], "relaxed_in": "r²SCAN", "starting_structure": "a calculated one from the Materials Project"}, "values": {"highest_mode_slope_cm-1_per_GPa": 6.2, "highest_mode_gruneisen_parameter": 0.77, "least_gruneisen_parameter_of_modes_from_50_cm-1": null, "modes": [{"frequency_cm-1": 85, "symmetry": "B2", "allowed_in": "Raman and infrared", "gruneisen_parameter": -1.1, "slope_cm-1_per_GPa": -0.8, "kinetic_energy_and_motion": "Mo 40%, W 31%, O 28%"}, {"frequency_cm-1": 121, "symmetry": "B1", "allowed_in": "Raman and infrared", "gruneisen_parameter": -6.3, "slope_cm-1_per_GPa": -6.2, "kinetic_energy_and_motion": "O 76%, W 15%"}, {"frequency_cm-1": 122, "symmetry": "A1", "allowed_in": "Raman and infrared", "gruneisen_parameter": -0.6, "slope_cm-1_per_GPa": -0.6, "kinetic_energy_and_motion": "Mo 42%, W 34%, O 24%"}, {"frequency_cm-1": 231, "symmetry": "B2", "allowed_in": "Raman and infrared", "gruneisen_parameter": -0.28, "slope_cm-1_per_GPa": -0.5, "kinetic_energy_and_motion": "O 99%"}, {"frequency_cm-1": 262, "symmetry": "B1", "allowed_in": "Raman and infrared", "gruneisen_parameter": 0.75, "slope_cm-1_per_GPa": 1.6, "kinetic_energy_and_motion": "O 57%, Mo 28%"}, {"frequency_cm-1": 266, "symmetry": "A2", "allowed_in": "Raman", "gruneisen_parameter": 0.01, "slope_cm-1_per_GPa": 0.0, "kinetic_energy_and_motion": "O 100%"}, {"frequency_cm-1": 283, "symmetry": "A1", "allowed_in": "Raman and infrared", "gruneisen_parameter": -0.69, "slope_cm-1_per_GPa": -1.6, "kinetic_energy_and_motion": "O 98%"}, {"frequency_cm-1": 284, "symmetry": "B2", "allowed_in": "Raman and infrared", "gruneisen_parameter": -0.49, "slope_cm-1_per_GPa": -1.1, "kinetic_energy_and_motion": "O 84%"}, {"frequency_cm-1": 290, "symmetry": "A2", "allowed_in": "Raman", "gruneisen_parameter": -0.42, "slope_cm-1_per_GPa": -1.0, "kinetic_energy_and_motion": "O 100%"}, {"frequency_cm-1": 312, "symmetry": "B1", "allowed_in": "Raman and infrared", "gruneisen_parameter": 0.02, "slope_cm-1_per_GPa": 0.1, "kinetic_energy_and_motion": "O 99%"}, {"frequency_cm-1": 320, "symmetry": "A2", "allowed_in": "Raman", "gruneisen_parameter": -0.47, "slope_cm-1_per_GPa": -1.2, "kinetic_energy_and_motion": "O 100%"}, {"frequency_cm-1": 322, "symmetry": "A1", "allowed_in": "Raman and infrared", "gruneisen_parameter": -1.27, "slope_cm-1_per_GPa": -3.3, "kinetic_energy_and_motion": "O 87%"}, {"frequency_cm-1": 346, "symmetry": "A1", "allowed_in": "Raman and infrared", "gruneisen_parameter": -0.85, "slope_cm-1_per_GPa": -2.4, "kinetic_energy_and_motion": "O 77%, Mo 23%"}, {"frequency_cm-1": 347, "symmetry": "B2", "allowed_in": "Raman and infrared", "gruneisen_parameter": -0.8, "slope_cm-1_per_GPa": -2.3, "kinetic_energy_and_motion": "O 80%"}, {"frequency_cm-1": 450, "symmetry": "B1", "allowed_in": "Raman and infrared", "gruneisen_parameter": 0.21, "slope_cm-1_per_GPa": 0.8, "kinetic_energy_and_motion": "O 43%, Mo 37%, W 20%"}, {"frequency_cm-1": 584, "symmetry": "B1", "allowed_in": "Raman and infrared", "gruneisen_parameter": 1.37, "slope_cm-1_per_GPa": 6.5, "kinetic_energy_and_motion": "O 100%; stretches W–O and Mo–O"}, {"frequency_cm-1": 720, "symmetry": "B2", "allowed_in": "Raman and infrared", "gruneisen_parameter": null, "slope_cm-1_per_GPa": null, "kinetic_energy_and_motion": "O 95%; stretches W–O"}, {"frequency_cm-1": 767, "symmetry": "B2", "allowed_in": "Raman and infrared", "gruneisen_parameter": 0.18, "slope_cm-1_per_GPa": 1.1, "kinetic_energy_and_motion": "O 89%; stretches Mo–O"}, {"frequency_cm-1": 803, "symmetry": "A1", "allowed_in": "Raman and infrared", "gruneisen_parameter": -0.02, "slope_cm-1_per_GPa": -0.1, "kinetic_energy_and_motion": "O 96%; stretches W–O"}, {"frequency_cm-1": 860, "symmetry": "A1", "allowed_in": "Raman and infrared", "gruneisen_parameter": 0.14, "slope_cm-1_per_GPa": 1.0, "kinetic_energy_and_motion": "O 92%; stretches Mo–O"}, {"frequency_cm-1": 985, "symmetry": "A1", "allowed_in": "Raman and infrared", "gruneisen_parameter": 0.77, "slope_cm-1_per_GPa": 6.2, "kinetic_energy_and_motion": "O 100%; stretches W–O and Mo–O"}], "bulk_modulus_GPa": 122, "percent_change_of_axes_for_1_percent_of_volume": {"a": 0.12, "b": 0.42, "c": 0.46}}, "ground_state": {"method": "r²SCAN", "program": "dft", "energy_above_hull_meV_per_atom": 7, "magnetic_order": "none"}, "notes_on_the_results": {"notes": ["The line at 720 cm⁻¹ moves too unevenly on the two sides to have a single slope. Squeezing and stretching give Grüneisen parameters of 0.29 and 0.05. Any other figure for such a line is the mean of the two sides', and counts as no value.", "Its harmonic spectrum, by frozen waves, has a mode of 65i cm⁻¹ at q = (1/2, 0, 1), so the crystal may distort at 0 K, and all of this is for the undistorted structure."]}, "run_times": {"this_property": ["r²SCAN relaxation in a fixed cell, 8 runs (8 atoms, 392 k-points): from 7 s (2 steps) to 13 s (4 steps) on 16 vCPUs (AMD EPYC), summing to 84 s.", "r²SCAN DFPT Γ-point phonons with their ground state, 3 runs (8 atoms, 128 k-points): 15 to 19 s each on 16 vCPUs (AMD EPYC), summing to 49 s.", "Together these used 35 vCPU-minutes."]}}